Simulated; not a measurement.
{"formula": "Mn5VO8", "space_group": "C2/m", "property": "phonon spectrum", "method": {"name": "harmonic phonons by finite displacements in r²SCAN+U", "program": "Our DFT code for the forces and phonopy 4.13 for the interpolation, with our own scripts for the force constants and sums", "known_error": "In our tests of r²SCAN, 11 of 136 crystals with a measured structure had an imaginary mode, and in 7 crystals whose lowest mode was at 20i to 73i cm⁻¹, VASP's lay within 9 cm⁻¹ of it."}, "notes": ["The force constants are from frozen waves at 6 distinct wavevectors, on a superlattice that is at least 10 Å across.", "The LO–TO splitting is from Born charges and ε∞ found by perturbation theory in our DFT code with PBEsol+U, on the crystal as relaxed in PBEsol+U, with a U of 3.9 eV on Mn and 2.4 eV on V, so the longitudinal modes and the highest frequency are less sure than the rest.", "The optical frequencies at Γ are without the shift of the longitudinal modes.", "The zone's boundary is listed only where a wave doubles the cell.", "The forces are those of its calculated ferrimagnetic order at 0 K.", "The dispersion's lines are in the reciprocal axes of the conventional cell, and run from Γ up to the wave that doubles the primitive cell. A point with * is interpolated, which is least sure for the lowest branches, and can make a real mode imaginary. At ζ = 0 the longitudinal modes have their shift for that direction.", "A negative frequency is an imaginary one.", "Wavevectors q are in the reciprocal axes of the conventional cell.", "The remaining notes are on the crystal's structure and ground state.", "In our tests on oxides of divalent Mn or Ni, the gap in r²SCAN with a U was mostly too narrow, by up to 1.8 eV.", "r²SCAN+U can choose the wrong magnetic order, or give one to a crystal that really has none."], "caution": "Some of these results are doubtful; see the notes after them.", "structure": {"cell": {"a": 19.6, "b": 6.223, "c": 5.392, "beta": 99.6}, "sites": [["Mn", "2a", 0, 0, 0], ["Mn", "2b", 0, 0.5, 0], ["Mn", "4h", 0, 0.2482, 0.5], ["Mn", "4i", 0.367, 0, 0.2396], ["Mn", "8j", 0.1322, 0.2453, 0.2567], ["V", "4i", 0.2137, 0, 0.8043], ["O", "4i", 0.0551, 0, 0.3227], ["O", "4i", 0.1843, 0, 0.086], ["O", "4i", 0.3055, 0, 0.865], ["O", "4i", 0.4294, 0, 0.6044], ["O", "8j", 0.0571, 0.2761, 0.8953], ["O", "8j", 0.1843, 0.2239, 0.6369]], "relaxed_in": "r²SCAN+U (U = 1.7 eV on Mn and 1 eV on V)", "starting_structure": "a calculated one from the Materials Project"}, "values": {"has_imaginary_modes": true, "most_imaginary_frequency_cm-1": -149, "most_imaginary_at": "Γ", "highest_frequency_cm-1": 862, "optical_frequencies_at_gamma_cm-1": [-149, 93, 97, 98, 111, 119, 133, 134, 138, 152, 153, 159, 159, 160, 164, 166, 169, 172, 182, 187, 189, 190, 196, 200, 204, 207, 213, 241, 242, 245, 251, 253, 256, 260, 267, 269, 270, 280, 283, 285, 303, 304, 305, 309, 318, 320, 332, 339, 353, 356, 362, 367, 371, 372, 381, 387, 394, 399, 406, 411, 414, 416, 432, 442, 448, 466, 467, 498, 534, 544, 555, 569, 572, 706, 760, 793, 796, 796, 810, 815, 833], "highest_longitudinal_frequency_at_gamma_cm-1": 862, "frequencies_at_zone_boundary_cm-1": {"q = (1, 0, 0)": [-148, 51, 53, 65, 66, 96, 97, 120, 122, 125, 131, 135, 143, 146, 151, 156, 162, 164, 168, 169, 169, 177, 185, 185, 188, 196, 198, 200, 221, 228, 233, 240, 248, 254, 256, 269, 270, 272, 275, 276, 277, 278, 288, 302, 306, 316, 318, 318, 329, 330, 344, 346, 357, 358, 369, 369, 372, 390, 394, 395, 398, 405, 411, 419, 430, 443, 450, 451, 467, 467, 499, 534, 548, 555, 572, 620, 706, 777, 793, 796, 796, 810, 815, 857], "q = (0, 0, 1/2)": [-147, 83, 88, 95, 98, 108, 117, 117, 129, 129, 135, 139, 141, 142, 143, 149, 158, 158, 163, 169, 169, 172, 179, 184, 190, 197, 207, 211, 214, 217, 231, 242, 244, 247, 247, 254, 255, 266, 272, 274, 279, 282, 288, 301, 307, 310, 310, 318, 324, 339, 339, 342, 350, 353, 353, 361, 377, 381, 381, 394, 411, 417, 418, 421, 429, 433, 447, 451, 455, 484, 489, 528, 548, 561, 572, 601, 713, 735, 804, 806, 810, 812, 845, 857], "q = (1, 0, 1/2)": [-145, 90, 90, 90, 93, 101, 110, 117, 121, 125, 130, 141, 144, 150, 152, 153, 157, 158, 162, 167, 170, 175, 180, 188, 191, 204, 207, 209, 220, 220, 222, 237, 243, 243, 251, 256, 260, 261, 269, 273, 281, 283, 292, 295, 303, 304, 317, 318, 325, 338, 338, 344, 345, 353, 362, 362, 365, 376, 388, 402, 404, 409, 416, 421, 432, 445, 450, 455, 456, 466, 487, 528, 556, 561, 572, 604, 713, 736, 804, 806, 810, 813, 845, 857], "q = (1/2, 1/2, 0)": [55, 90, 92, 95, 104, 113, 119, 121, 121, 134, 141, 142, 153, 153, 160, 161, 168, 174, 178, 186, 191, 195, 197, 199, 202, 206, 208, 214, 220, 224, 234, 235, 240, 245, 251, 252, 255, 257, 262, 266, 268, 281, 281, 290, 303, 306, 309, 333, 334, 335, 348, 356, 365, 365, 373, 375, 375, 385, 389, 390, 398, 410, 414, 414, 416, 438, 450, 456, 461, 466, 475, 531, 552, 564, 570, 577, 727, 728, 789, 790, 808, 808, 851, 858], "q = (1/2, 1/2, 1/2)": [98, 105, 110, 114, 120, 122, 124, 127, 133, 134, 138, 141, 148, 156, 159, 159, 159, 166, 168, 173, 178, 186, 190, 198, 200, 200, 208, 212, 220, 226, 235, 237, 243, 244, 247, 250, 255, 260, 265, 269, 273, 275, 286, 290, 291, 304, 310, 316, 332, 339, 341, 347, 357, 358, 370, 371, 378, 381, 389, 390, 402, 404, 409, 409, 422, 433, 438, 443, 464, 476, 487, 525, 538, 561, 581, 592, 722, 722, 812, 812, 819, 820, 843, 844]}, "dispersion_cm-1": {"(ζ, 0, 0)": {"ζ = 0": [-149, 0, 0, 0, 94, 97, 98, 111, 119, 133, 134, 138, 152, 153, 159, 159, 161, 164, 166, 170, 172, 182, 187, 190, 194, 197, 200, 204, 208, 213, 241, 242, 251, 253, 256, 258, 262, 269, 270, 276, 283, 285, 292, 303, 305, 309, 314, 318, 322, 332, 339, 353, 356, 362, 367, 372, 377, 387, 389, 399, 406, 409, 414, 416, 432, 438, 448, 448, 466, 467, 498, 534, 548, 555, 572, 613, 706, 777, 793, 796, 797, 810, 815, 860], "ζ = 1/2*": [-148, 30, 30, 56, 83, 84, 98, 117, 120, 133, 136, 139, 146, 152, 154, 159, 164, 165, 165, 169, 171, 180, 182, 186, 190, 192, 198, 202, 212, 228, 236, 247, 250, 254, 256, 257, 266, 269, 272, 276, 279, 281, 294, 303, 305, 312, 317, 319, 322, 332, 343, 352, 356, 360, 367, 368, 376, 389, 392, 397, 402, 407, 412, 418, 431, 441, 449, 450, 466, 467, 499, 534, 548, 555, 572, 617, 706, 777, 793, 796, 797, 810, 815, 858], "ζ = 1": [-148, 51, 53, 65, 66, 96, 97, 120, 122, 125, 131, 135, 143, 146, 151, 156, 162, 164, 168, 169, 169, 177, 185, 185, 188, 196, 198, 200, 221, 228, 233, 240, 248, 254, 256, 269, 270, 272, 275, 276, 277, 278, 288, 302, 306, 316, 318, 318, 329, 330, 344, 346, 357, 358, 369, 369, 372, 390, 394, 395, 398, 405, 411, 419, 430, 443, 450, 451, 467, 467, 499, 534, 548, 555, 572, 620, 706, 777, 793, 796, 796, 810, 815, 857]}, "(0, ζ, 0)": {"ζ = 0": [-149, 0, 0, 0, 93, 97, 98, 111, 119, 133, 134, 138, 152, 153, 159, 160, 160, 164, 169, 169, 172, 182, 187, 189, 196, 196, 200, 204, 207, 213, 241, 242, 245, 251, 256, 260, 260, 267, 270, 278, 281, 283, 285, 304, 304, 305, 318, 320, 330, 331, 352, 353, 356, 362, 371, 372, 381, 387, 394, 399, 403, 411, 414, 416, 432, 433, 442, 448, 466, 467, 498, 544, 555, 561, 569, 572, 706, 760, 793, 795, 810, 815, 833, 848], "ζ = 1/2*": [55, 90, 91, 100, 102, 113, 113, 121, 128, 134, 135, 144, 153, 153, 163, 164, 165, 171, 183, 184, 189, 195, 196, 198, 203, 205, 211, 212, 219, 223, 232, 240, 241, 246, 246, 250, 257, 259, 263, 266, 266, 280, 281, 291, 304, 304, 308, 330, 337, 338, 346, 359, 361, 365, 372, 376, 377, 385, 386, 391, 398, 412, 414, 414, 415, 440, 447, 456, 461, 466, 475, 532, 552, 564, 570, 577, 726, 729, 789, 790, 808, 809, 851, 858], "ζ = 1": [-148, 51, 53, 65, 66, 96, 97, 120, 122, 125, 131, 135, 143, 146, 151, 156, 162, 164, 168, 169, 169, 177, 185, 185, 188, 196, 198, 200, 221, 228, 233, 240, 248, 254, 256, 269, 270, 272, 275, 276, 277, 278, 288, 302, 306, 316, 318, 318, 329, 330, 344, 346, 357, 358, 369, 369, 372, 390, 394, 395, 398, 405, 411, 419, 430, 443, 450, 451, 467, 467, 499, 534, 548, 555, 572, 620, 706, 777, 793, 796, 796, 810, 815, 857]}, "(0, 0, ζ)": {"ζ = 0": [-149, 0, 0, 0, 94, 97, 98, 111, 119, 133, 134, 138, 152, 153, 159, 159, 161, 164, 166, 169, 172, 182, 187, 189, 190, 198, 200, 204, 213, 213, 241, 244, 250, 251, 253, 256, 260, 269, 270, 280, 283, 285, 285, 303, 304, 305, 309, 318, 331, 339, 353, 356, 362, 363, 367, 372, 374, 387, 388, 395, 399, 406, 414, 416, 427, 432, 448, 456, 466, 467, 498, 534, 552, 555, 572, 585, 706, 761, 793, 796, 810, 815, 825, 855], "ζ = 1/4*": [-148, 52, 53, 95, 98, 109, 114, 115, 118, 127, 128, 135, 140, 142, 151, 151, 158, 164, 166, 167, 173, 175, 181, 188, 196, 198, 199, 206, 209, 226, 236, 240, 242, 253, 255, 255, 262, 268, 273, 276, 276, 279, 295, 296, 302, 305, 312, 320, 327, 343, 344, 351, 352, 354, 361, 365, 380, 383, 386, 395, 407, 409, 417, 419, 422, 441, 445, 449, 470, 478, 481, 532, 549, 561, 572, 592, 708, 748, 799, 802, 809, 813, 836, 855], "ζ = 1/2": [-147, 83, 88, 95, 98, 108, 117, 117, 129, 129, 135, 139, 141, 142, 143, 149, 158, 158, 163, 169, 169, 172, 179, 184, 190, 197, 207, 211, 214, 217, 231, 242, 244, 247, 247, 254, 255, 266, 272, 274, 279, 282, 288, 301, 307, 310, 310, 318, 324, 339, 339, 342, 350, 353, 353, 361, 377, 381, 381, 394, 411, 417, 418, 421, 429, 433, 447, 451, 455, 484, 489, 528, 548, 561, 572, 601, 713, 735, 804, 806, 810, 812, 845, 857]}}, "density_of_states": {"bin_width_cm-1": 50, "percent_of_modes": [0, 3, 12, 14, 11, 11, 9, 10, 8, 4, 2, 4, 0, 0, 2, 1, 5, 1], "percent_imaginary": 0.6}, "mean_frequency_cm-1": null, "zero_point_energy_meV_per_atom": null, "vibrational_entropy_J_per_K_mol_atoms": null, "isochoric_heat_capacity_J_per_K_mol_atoms": null}, "ground_state": {"method": "r²SCAN+U", "program": "our DFT code", "energy_above_hull_meV_per_atom": 0, "magnetic_order": "ferrimagnetic"}, "notes_on_the_results": {"notes": ["There are imaginary modes at 4 of the 6 wavevectors that were calculated. The lowest calculated mode is 149i cm⁻¹ at Γ. It has 97% of its kinetic energy on O. O moves furthest. So the crystal would distort at 0 K, unless zero-point motion prevents it. Heat can make such a structure stable, which harmonic phonons can't show.", "The sums over the modes don't count as values, since they need every mode to be real. With every imaginary mode, which is 0.6% of all, taken as a real one of the same size, the sums over the zone give a mean frequency of 331 cm⁻¹, a zero-point energy of 61.6 meV per atom, and at 298 K an entropy of 20.6 and a heat capacity of 19.8 J/(K·mol of atoms). The lowest gap in the spectrum runs from 499 to 525 cm⁻¹.", "The remaining notes are on the crystal's structure and ground state.", "In rougher runs, whose k-points may differ, another magnetic order lies only 1.9 meV per Mn above the one that is given, and has a gap in r²SCAN+U that is about 0.6 eV narrower."]}, "run_times": {"this_property": ["Our DFT code, r²SCAN+U single point, 219 runs (spin-polarised): from 21 s (28 atoms, 72 k-points) to 5.1 min (56 atoms, 36 k-points) on 16 vCPUs, summing to 5.8 h.", "Our DFT code, PBEsol+U single point, 2 runs (28 atoms, 36 k-points, spin-polarised): 32 s each on 4 vCPUs (AMD EPYC).", "Our DFT code, PBEsol+U single point (28 atoms, 120 k-points, spin-polarised): 28 s on 16 vCPUs (AMD EPYC).", "Our DFT code, PBEsol+U search for the lowest filling of the orbitals (28 atoms, 9 k-points, spin-polarised, light settings): 17 s on 4 vCPUs (AMD EPYC).", "Our DFT code, PBEsol+U relaxation (28 atoms, 36 k-points, spin-polarised, 6 steps): 26 s on 16 vCPUs (AMD EPYC).", "Our DFT code, PBEsol+U single point with band energies, 2 runs (28 atoms, 120 k-points, spin-polarised): 32 s (bands at 35 k-points) and 33 s (bands at 86 k-points) on 16 vCPUs (AMD EPYC).", "Our DFT code, PBEsol+U DFPT permittivity and Born charges with their ground state (28 atoms, 75 k-points, further k-points of its own for the field's response, spin-polarised): 2.4 min on 16 vCPUs (AMD EPYC).", "phonopy, phonon spectrum and thermal properties from given force constants (28 atoms): 14 s on 4 vCPUs (AMD EPYC).", "phonopy, phonon density of states from given force constants (28 atoms): 6 s on 4 vCPUs (AMD EPYC).", "phonopy, phonon dispersion from given force constants (28 atoms): 2 s on 4 vCPUs (AMD EPYC).", "Together these used 94 vCPU-hours."]}}